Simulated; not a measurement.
{"formula": "Sb5(PO4)6", "space_group": "P1", "property": "Mössbauer parameters", "of": {"nucleus": "121Sb"}, "method": {"name": "r²SCAN", "program": "dft", "known_error": "In our tests its isomer shifts missed 16 measured ones by 0.5 mm/s on average, and its quadrupole couplings missed 83 measured ones of various elements, three of them Sb's, by 10% in the median."}, "notes": ["The parameters are for atoms at rest. Velocities are for the γ ray of 37.13 keV. The coupling is eQVzz, for the ground level's tabulated quadrupole moment Q of −543 mb (Stone, IAEA, INDC(NDS)-0833, 2021). A site's number counts its element's sites in the structure's order.", "The hyperfine field rests on the calculated magnetic order, leaves out its orbital and dipolar parts, and isn't given as a value. At Sb in Pd₂MnSb it was 15% too large (Phys. Rev. C 13, OSTI 7362589).", "The isomer shift is against InSb, from the density at the nucleus by a straight line that is fitted to the measured shifts of 16 sites. In our tests that line put InSb itself at +0.47 mm/s, and not at zero. How well it ranks similar crystals hasn't been tested.", "Spin–orbit coupling is left out, which can move the gradients at and beside Sb. In our tests it moved some heavy elements' by next to nothing, and Bi's in Bi₂Se₃ by over half.", "The gradients are those of the magnetic state, whose order, uneven filling of the orbitals or slight distortion can give a site a gradient or an asymmetry that the structure's symmetry forbids.", "The remaining notes are on the crystal's structure and ground state.", "r²SCAN can choose the wrong magnetic order, or give one to a crystal that really has none."], "caution": "The crystal's structure or ground state is in some doubt; see the notes after the results.", "values": {"sites": {"Sb1": {"isomer_shift_mm_per_s": -3.08, "quadrupole_coupling_mm_per_s": 1.51, "Vzz_1e21_V_per_m2": -3.44, "asymmetry": 0.34, "Vzz_axis": "at 53° to its shortest bond (to O)", "contact_hyperfine_field_T": null}, "Sb2": {"isomer_shift_mm_per_s": -6.83, "quadrupole_coupling_mm_per_s": 14.37, "Vzz_1e21_V_per_m2": -32.8, "asymmetry": 0.43, "Vzz_axis": "at 34° to its shortest bond (to O)", "contact_hyperfine_field_T": null}, "Sb3": {"isomer_shift_mm_per_s": 9.9, "quadrupole_coupling_mm_per_s": -1.57, "Vzz_1e21_V_per_m2": 3.58, "asymmetry": 0.69, "Vzz_axis": "towards a neighbouring O", "contact_hyperfine_field_T": null}, "Sb4": {"isomer_shift_mm_per_s": -5.82, "quadrupole_coupling_mm_per_s": 14.96, "Vzz_1e21_V_per_m2": -34.1, "asymmetry": 0.43, "Vzz_axis": "at 50° to its shortest bond (to O)", "contact_hyperfine_field_T": null}, "Sb5": {"isomer_shift_mm_per_s": -6.0, "quadrupole_coupling_mm_per_s": 12.1, "Vzz_1e21_V_per_m2": -27.6, "asymmetry": 0.22, "Vzz_axis": "at 26° to its shortest bond (to O)", "contact_hyperfine_field_T": null}}, "mean_isomer_shift_mm_per_s": -2.37}, "structure": {"cell": {"a": 8.507, "b": 8.818, "c": 8.67, "alpha": 103.29, "beta": 110.03, "gamma": 112.33}, "sites": [["Sb", "1a", 0, 0, 0], ["Sb", "1a", 0.0919, 0.5744, 0.0396], ["Sb", "1a", 0.4088, 0.2633, 0.6202], ["Sb", "1a", 0.6214, 0.8332, 0.4377], ["Sb", "1a", 0.766, 0.4227, 0.2605], ["P", "1a", 0.1559, 0.3938, 0.3639], ["P", "1a", 0.3154, 0.3534, 0.9738], ["P", "1a", 0.4332, 0.0523, 0.2452], ["P", "1a", 0.7142, 0.1305, 0.7838], ["P", "1a", 0.8235, 0.5779, 0.6829], ["P", "1a", 0.9674, 0.8877, 0.3501], ["O", "1a", 0.1459, 1.0639, 0.5116], ["O", "1a", 0.1268, 0.1729, 0.8962], ["O", "1a", 0.2335, 0.5348, 0.2958], ["O", "1a", 0.0664, 0.202, 0.2224], ["O", "1a", 0.2683, 0.5075, 0.9802], ["O", "1a", 0.2497, 0.9804, 0.0681], ["O", "1a", 0.3279, 0.4222, 0.5344], ["O", "1a", 0.4196, 0.1622, 0.4002], ["O", "1a", 0.4031, 0.3512, 0.8438], ["O", "1a", 0.4306, 0.8804, 0.2691], ["O", "1a", 0.4655, 0.3974, 0.1581], ["O", "1a", 0.5158, 0.1228, 0.7254], ["O", "1a", 0.6153, 0.1589, 0.2382], ["O", "1a", 0.6732, 0.4696, 0.7375], ["O", "1a", 0.7137, -0.0114, 0.8559], ["O", "1a", 0.7339, 0.4895, 0.479], ["O", "1a", 0.7419, 0.0903, 0.6132], ["O", "1a", 0.792, 0.916, 0.3314], ["O", "1a", 0.8774, 0.3157, 0.9301], ["O", "1a", 0.8617, 0.7725, 0.7402], ["O", "1a", 0.9516, 0.7307, 0.3978], ["O", "1a", 0.9709, 0.8569, 0.1702], ["O", "1a", 1.0045, 0.5695, 0.7793], ["O", "1a", 1.0078, 0.4085, 0.4188]], "relaxed_in": "r²SCAN", "starting_structure": "a calculated one from the Materials Project"}, "ground_state": {"method": "r²SCAN", "program": "dft", "energy_above_hull_meV_per_atom": 65, "magnetic_order": "ferromagnetic", "kind_of_order_is_decided_in_this_method": false}, "notes_on_the_results": {"notes": ["At Sb1 the calculation gives a contact hyperfine field of +858.5 T, counted as positive along the crystal's net spin moment.", "At Sb2 the calculation gives a contact hyperfine field of +1.6 T, counted as positive along the crystal's net spin moment.", "At Sb3 the calculation gives a contact hyperfine field of +6.8 T, counted as positive along the crystal's net spin moment.", "At Sb4 the calculation gives a contact hyperfine field of +1.9 T, counted as positive along the crystal's net spin moment.", "At Sb5 the calculation gives a contact hyperfine field of zero.", "By Löwdin's projections, Sb2's valence shell holds 1.77 s and 1.66 p electrons, of which the p orbital along the axis of Vzz holds 0.72 electrons, and the two across it 0.47 each on average; Sb4's valence shell holds 1.78 s and 1.63 p electrons, of which the p orbital along the axis of Vzz holds 0.73 electrons, and the two across it 0.45 each on average; Sb5's valence shell holds 1.75 s and 1.69 p electrons, of which the p orbital along the axis of Vzz holds 0.72 electrons, and the two across it 0.48 each on average. These counts move charge from anions to cations, so they compare only between sites with like neighbours, and to about 0.03 electron. In our tests such counts followed large changes of a gradient, but not always those of about 10%. In a few test crystals an s electron was worth about −19 mm/s of shift, and a p electron +1.", "The remaining notes are on the crystal's structure and ground state.", "The crystal's relaxation moved far from the starting structure.", "The magnetic order is undecided, since the lowest states are too close to rank with confidence. The spins lie 8.5 Å or more apart and hardly couple, so they would be paramagnetic at all but the lowest temperatures.", "The gap depends on the order: in r²SCAN and on the same k-points, another state, with opposed spins and no net moment, has a gap that is 0.05 eV wider.", "Where a spin is spread over several atoms, as here, the gap in r²SCAN was typically about half of HSE06's in our tests.", "By the formula's charges, its Sb has a partly filled s shell, so in the real crystal those ions may split into two valences, and have no moments. In our tests the lowest forms of BaBiO₃, SrBiO₃ and BiO₂ had two Bi sites and no moments."]}, "run_times": {"this_property": ["r²SCAN single point with electric field gradients (35 atoms, 96 k-points, spin-polarised): 2.4 min on 16 vCPUs (AMD EPYC).", "r²SCAN single point (35 atoms, 96 k-points, spin-polarised): 3.6 min on 16 vCPUs (AMD EPYC).", "Together these used 97 vCPU-minutes."]}}